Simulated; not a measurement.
{"subject": "A step of wet etching: the Si–Si bond of SiH(OH)–SiH₂ in the ring SiH(OH)(SiH₂)₄, attacked in water by HF, with 3 further water molecules", "context": "The cluster is a free molecule that stands for one site of amorphous silicon, with no lattice to hold it. The etchant is met in dilute HF. Clusters and etchants are crossed systematically, so this needn't be a workable etch, and one step's rate isn't a film's etch rate.", "cluster_smiles": "O[SiH:1]1[SiH2][SiH2][SiH2][SiH2:2]1", "etchant_smiles": "[FH:3]", "numbered_atoms": "1 is the centre, 2 leaves it, and 3 or an atom like it attacks. Protons on N, O, S and halogens are free to move, so the names are of the starting forms.", "total_charge": 0, "method": {"search": "A learned potential (OrbMol-v2), with a correction for the solvent that we fitted to DFT, searched at random for the complexes, intermediates and saddles, with protons passing directly or by way of the other molecules. It kept only paths on which the named etchant breaks the named bond, though a water may bind the centre too, and which leave the cluster's other bonds whole. So an attack by another of the molecules, on another bond or on a capping group may be faster. Most of that search ran on a quicker network that we taught to copy the potential, which then refined the lowest. All structures are closed shells, so no path by way of radicals, or of the solid's own electrons and holes, was searched.", "structures_and_vibrations": "B3LYP-D4 in PySCF, in a C-PCM continuum of water with SMD's radii (but at least 2 Å for metals), then converged the lowest candidates, followed each saddle downhill to both its ends by relaxations in short steps, and gave the vibrations, by differences of its forces. Its basis is def2-SVP on H to F, and def2-TZVP on heavier atoms without the main groups' f functions, with diffuse functions on N, chalcogens and halogens. Every structure, vibration and energy here is from DFT or beyond. ", "energies": "Final energies are single points by PySCF, in the def2-TZVPD basis with density fitting, in SMD's continuum of water at 25 °C, with SMD18's radii for Br and I and at least 2 Å for each metal. Elements past Kr have def2's scalar-relativistic core potentials, and there is no other relativity, no spin–orbit coupling and no counterpoise correction. The second continuum is C-PCM, with 1.2 times the van der Waals radii (1.32 Å for H, and at least 2.4 Å for metals) and no surface tensions. The values in a vacuum are on the same structures. There most ions with two or more negative charges don't bind their last electrons, which only the basis holds in. CCSD(T) is a composite estimate of its basis limit in a vacuum, with ωB97M-V's solvation energy added: Hartree–Fock in quadruple zeta, MP2's correlation extrapolated from triple and quadruple zeta (both by PySCF), and Psi4's DLPNO-CCSD(T) less its local MP2 in triple zeta, with its normal cut-offs, but for a tight one on pairs and looser ones on triples. The bases are jun-cc-pV(n+d)Z for H, B to F and Al to Cl, cc-pwCVnZ for the d block, and aug-cc-pwCVnZ less its highest diffuse shell for the heavier p block, with core potentials from Cu on. The d block's outer cores and the heavier p block's d shells are correlated, and other cores are frozen. On 14 small reactions of ours, the local approximation was 0.014 eV (0.6% of their mean size) from canonical CCSD(T) on average, and at most 0.04 eV (3%), and bound every complex a little too weakly.", "charges_and_bond_orders": "Charges, Wiberg's bond orders (both in intrinsic atomic orbitals) and frontier levels are ωB97M-V's in SMD. Atoms are numbered by their lines in that point's own structure, and angles are in degrees.", "free_energies": "A free energy adds to each method's energy the zero-point and thermal terms of a rigid rotor and harmonic oscillator, with Grimme's free-rotor entropy for soft modes, at 1 mol/L. Each state is the lowest arrangement that was found for it, with no symmetry number or entropy of conformers, so values are for one bond. Changes of conformer and of hydrogen bonds, the moves of protons away from an intermediate's centre or within the reactants' and products' complexes, and a metal's uptake of water are all taken to be fast.", "barriers_and_rates": "The barrier is the largest rise in free energy along the path, from the separate reactants, their complex, or any intermediate that is reached before that rise's top. B3LYP-D4, with estimated thermal terms, judges which minima off the path are so reached. But where such a minimum seemed deep enough to raise the barrier, and its way in lay within about 30 kJ/mol of that top, ωB97M-V at 25 °C settles it for all methods. Every method's barrier is along the path that is lowest by ωB97M-V, which needn't be its own lowest. Rates are Eyring's, with no tunnelling or recrossing. The continuum is that of pure water at 25 °C at every temperature, which is a rough stand-in for a hot or concentrated bath, and its own entropy is counted in the energy. Bringing molecules together costs a gas's entropy here, so a barrier from the separate reactants probably grows too fast with temperature, by roughly 15 kJ/mol in 100 K, and these rates give no reliable activation energy."}, "known_errors": "These calculations missed their check against measurements, in every method. On 31 measured rates of molecules in water, ωB97M-V's barriers are 13 kJ/mol (17%) off on average, which is over a hundredfold in rate. It orders 49 of 53 clearly different pairs of molecules' rates rightly, but its differences are about as far off as the measured ones are large. Against 19 etch rates of Si, Ge and their compounds, each taken as one site's barrier, it's 27 kJ/mol (30%) off, and orders only 16 of 21 clear pairs rightly, so it doesn't predict selectivities. Its 22 activation energies are 30 kJ/mol (51%) too low on average. No molecule tested an oxidation, fluoride's attack on Si, or any bond of Si or Ge but Si–O, and nothing tested HfO₂, ZrO₂, a low-k film or any III–V compound but AlN. For Si–Si and Si–H bonds, ωB97M-V's barriers are 4 kJ/mol (5%) off on average against five etch rates of silicon, in baths with no oxidant. In our own tests, three new searches in place of the one, with an earlier and less thorough way of following them up, moved 102 barriers by 4 kJ/mol (6%) on average, 13 of them by over 10, and by at most 26. Converging and vibrating the structures again in a triple-zeta basis on every atom moved 21 smaller cases' barriers by 1.2 kJ/mol (1.4%) on average, and by at most 4. The forces leave out the grid's response. Adding it, on a finer grid, moved 34 structures' free energies by 0.3 kJ/mol on average (0.4% of a typical barrier), and by at most 3.", "separate_reactants": {"about": "The zero of every level is the cluster alone at 1 mol/L, and the etchant together with its waters at 1 mol/L, each in the continuum.", "cluster": {"centre": "Si2", "centre's_charge": 0.72, "centre's_neighbours": [{"atoms": "Si2–Si6", "group": "SiH₂(Si), which leaves", "length_ang": 2.358, "bond_order": 0.95, "charge": 0.17}, {"atoms": "Si2–O1", "group": "OH", "length_ang": 1.673, "bond_order": 0.75, "charge": -0.9, "hydrogen_bonds_accepted": 0, "angle_from_the_leaving_atom": 116}, {"atoms": "Si2–Si3", "group": "SiH₂(Si)", "length_ang": 2.361, "bond_order": 0.95, "charge": 0.16, "angle_from_the_leaving_atom": 103}, {"atoms": "Si2–H8", "group": "H", "length_ang": 1.486, "bond_order": 0.93, "charge": -0.14, "angle_from_the_leaving_atom": 109}], "highest_filled_eV": -8.908, "lowest_empty_eV": 0.419}, "etchant_with_its_waters": {"molecules": "HF + 3 H₂O", "highest_filled_eV": -11.694}}, "mechanism": "associative: the centre takes a new group, and the bond breaks afterwards", "lowest_path_found": [{"point": "the reactants' complex", "molecules": "Si₅H₁₀O + HF + 3 H₂O", "free_energy_at_25_C_kJ_per_mol": {"ωB97M-V": 19.3, "PBE0-D3(BJ)": 13.9, "r²SCAN-D4": 15.9, "LC-ωPBE-D3(BJ)": 16.5, "ωB97M-V in C-PCM": 23.4}, "energy_without_thermal_terms_by_ωB97M-V_kJ_per_mol": -36.9, "centre": "Si2", "centre's_charge": 0.7, "centre's_neighbours": [{"atoms": "Si2–Si6", "group": "SiH₂(Si), which leaves", "length_ang": 2.353, "bond_order": 0.97, "charge": 0.18}, {"atoms": "Si2–O1", "group": "OH", "length_ang": 1.671, "bond_order": 0.74, "charge": -0.89, "hydrogen_bonds_accepted": 1, "angle_from_the_leaving_atom": 108}, {"atoms": "Si2–Si3", "group": "SiH₂(Si)", "length_ang": 2.356, "bond_order": 0.96, "charge": 0.16, "angle_from_the_leaving_atom": 102}, {"atoms": "Si2–H12", "group": "H", "length_ang": 1.49, "bond_order": 0.9, "charge": -0.15, "angle_from_the_leaving_atom": 113}]}, {"point": "saddle 1", "what": "Between the two ends of its descents, Si2–F7 forms, H24 moves from F7 to O9 and H25 moves from O9 to O10.", "unstable_mode_per_cm": "464i", "that_mode_mostly_changes": ["O10–H25", "O9–H25"], "free_energy_at_25_C_kJ_per_mol": {"ωB97M-V": 54.3, "PBE0-D3(BJ)": 52.6, "r²SCAN-D4": 47.1, "LC-ωPBE-D3(BJ)": 56.7, "ωB97M-V in C-PCM": 67.5}, "energy_without_thermal_terms_by_ωB97M-V_kJ_per_mol": -4.0, "centre": "Si2", "centre's_charge": 0.88, "centre's_neighbours": [{"atoms": "Si2–Si6", "group": "SiH₂(Si), which leaves", "length_ang": 2.447, "bond_order": 0.82, "charge": 0.06}, {"atoms": "Si2–O1", "group": "OH", "length_ang": 1.708, "bond_order": 0.67, "charge": -0.87, "hydrogen_bonds_accepted": 1, "angle_from_the_leaving_atom": 92}, {"atoms": "Si2–Si3", "group": "SiH₂(Si)", "length_ang": 2.367, "bond_order": 0.92, "charge": 0.12, "angle_from_the_leaving_atom": 92}, {"atoms": "Si2–F7", "group": "F", "length_ang": 1.926, "bond_order": 0.3, "charge": -0.64, "hydrogen_bonds_accepted": 1, "angle_from_the_leaving_atom": 177}, {"atoms": "Si2–H12", "group": "H", "length_ang": 1.491, "bond_order": 0.87, "charge": -0.18, "angle_from_the_leaving_atom": 96}], "other_changing_bonds": [{"atoms": "F7–H24", "length_ang": 1.5, "bond_order": 0.16}, {"atoms": "O9–H25", "length_ang": 1.182, "bond_order": 0.45}, {"atoms": "O10–H25", "length_ang": 1.237, "bond_order": 0.39}]}, {"point": "intermediate 1", "what": "an adduct", "molecules": "Si₅H₁₀OF⁻ + H₃O⁺ + 2 H₂O", "free_energy_at_25_C_kJ_per_mol": {"ωB97M-V": 48.1, "PBE0-D3(BJ)": 49.2, "r²SCAN-D4": 43.8, "LC-ωPBE-D3(BJ)": 53.1, "ωB97M-V in C-PCM": 58.1}, "energy_without_thermal_terms_by_ωB97M-V_kJ_per_mol": -14.8, "centre": "Si2", "centre's_charge": 0.85, "centre's_neighbours": [{"atoms": "Si2–Si6", "group": "SiH₂(Si), which leaves", "length_ang": 2.352, "bond_order": 0.93, "charge": 0.17}, {"atoms": "Si2–O1", "group": "OH", "length_ang": 1.737, "bond_order": 0.63, "charge": -0.84, "hydrogen_bonds_accepted": 1, "angle_from_the_leaving_atom": 127}, {"atoms": "Si2–Si3", "group": "SiH₂(Si)", "length_ang": 2.348, "bond_order": 0.93, "charge": 0.14, "angle_from_the_leaving_atom": 111}, {"atoms": "Si2–F7", "group": "F", "length_ang": 1.8, "bond_order": 0.36, "charge": -0.64, "hydrogen_bonds_accepted": 1, "angle_from_the_leaving_atom": 94}, {"atoms": "Si2–H12", "group": "H", "length_ang": 1.567, "bond_order": 0.74, "charge": -0.29, "angle_from_the_leaving_atom": 87}]}, {"point": "saddle 2", "what": "Between the two ends of its descents, Si2–Si6 breaks.", "unstable_mode_per_cm": "56i", "that_mode_mostly_changes": ["Si2–Si6"], "free_energy_at_25_C_kJ_per_mol": {"ωB97M-V": 66.1, "PBE0-D3(BJ)": 73.2, "r²SCAN-D4": 69.9, "LC-ωPBE-D3(BJ)": 87.3, "ωB97M-V in C-PCM": 78.4}, "energy_without_thermal_terms_by_ωB97M-V_kJ_per_mol": 11.8, "centre": "Si2", "centre's_charge": 1.23, "centre's_neighbours": [{"atoms": "Si2–Si6", "group": "SiH₂(Si), which leaves", "length_ang": 3.467, "bond_order": 0.13, "charge": -0.33}, {"atoms": "Si2–O1", "group": "OH", "length_ang": 1.675, "bond_order": 0.69, "charge": -0.87, "hydrogen_bonds_accepted": 1, "angle_from_the_leaving_atom": 72}, {"atoms": "Si2–Si3", "group": "SiH₂(Si)", "length_ang": 2.349, "bond_order": 0.94, "charge": 0.13, "angle_from_the_leaving_atom": 78}, {"atoms": "Si2–F7", "group": "F", "length_ang": 1.651, "bond_order": 0.58, "charge": -0.58, "hydrogen_bonds_accepted": 1, "angle_from_the_leaving_atom": 171}, {"atoms": "Si2–H12", "group": "H", "length_ang": 1.479, "bond_order": 0.88, "charge": -0.17, "angle_from_the_leaving_atom": 80}]}, {"point": "intermediate 2", "what": "an intermediate with the bond broken and a new group on the centre", "molecules": "Si₅H₁₀OF⁻ + H₃O⁺ + 2 H₂O", "free_energy_at_25_C_kJ_per_mol": {"ωB97M-V": 52.2, "PBE0-D3(BJ)": 55.5, "r²SCAN-D4": 46.8, "LC-ωPBE-D3(BJ)": 69.4, "ωB97M-V in C-PCM": 63.8}, "energy_without_thermal_terms_by_ωB97M-V_kJ_per_mol": -4.3, "centre": "Si2", "centre's_charge": 1.26, "centre's_neighbours": [{"atoms": "Si2–Si6", "group": "SiH₂(Si), which leaves", "length_ang": 4.317, "bond_order": 0, "charge": -0.3}, {"atoms": "Si2–O1", "group": "OH", "length_ang": 1.647, "bond_order": 0.79, "charge": -0.88, "hydrogen_bonds_accepted": 1, "angle_from_the_leaving_atom": 46}, {"atoms": "Si2–Si3", "group": "SiH₂(Si)", "length_ang": 2.348, "bond_order": 0.94, "charge": 0.13, "angle_from_the_leaving_atom": 68}, {"atoms": "Si2–F7", "group": "F", "length_ang": 1.647, "bond_order": 0.58, "charge": -0.58, "hydrogen_bonds_accepted": 1, "angle_from_the_leaving_atom": 112}, {"atoms": "Si2–H12", "group": "H", "length_ang": 1.478, "bond_order": 0.89, "charge": -0.17, "angle_from_the_leaving_atom": 139}]}, {"point": "saddle 3", "what": "Between the two ends of its descents, H25 moves from O9 to Si6.", "unstable_mode_per_cm": "812i", "that_mode_mostly_changes": ["O9–H25", "Si6–H25"], "free_energy_at_25_C_kJ_per_mol": {"ωB97M-V": 49.2, "PBE0-D3(BJ)": 52.2, "r²SCAN-D4": 40.5, "LC-ωPBE-D3(BJ)": 63.6, "ωB97M-V in C-PCM": 58.0}, "energy_without_thermal_terms_by_ωB97M-V_kJ_per_mol": 0.6, "note": "By ωB97M-V, with the thermal terms, it lies under a neighbouring minimum, and so is no barrier from that side.", "centre": "Si2", "centre's_charge": 1.27, "centre's_neighbours": [{"atoms": "Si2–Si6", "group": "SiH₂(Si), which leaves", "length_ang": 4.428, "bond_order": 0, "charge": -0.18}, {"atoms": "Si2–O1", "group": "OH", "length_ang": 1.649, "bond_order": 0.78, "charge": -0.87, "hydrogen_bonds_accepted": 1, "angle_from_the_leaving_atom": 46}, {"atoms": "Si2–Si3", "group": "SiH₂(Si)", "length_ang": 2.348, "bond_order": 0.94, "charge": 0.13, "angle_from_the_leaving_atom": 68}, {"atoms": "Si2–F7", "group": "F", "length_ang": 1.644, "bond_order": 0.59, "charge": -0.58, "hydrogen_bonds_accepted": 1, "angle_from_the_leaving_atom": 111}, {"atoms": "Si2–H12", "group": "H", "length_ang": 1.478, "bond_order": 0.89, "charge": -0.17, "angle_from_the_leaving_atom": 140}], "other_changing_bonds": [{"atoms": "Si6–H25", "length_ang": 1.947, "bond_order": 0.43}, {"atoms": "O9–H25", "length_ang": 1.165, "bond_order": 0.47}]}, {"point": "the products' complex", "molecules": "Si₅H₁₁OF + 3 H₂O", "free_energy_at_25_C_kJ_per_mol": {"ωB97M-V": -99.7, "PBE0-D3(BJ)": -77.0, "r²SCAN-D4": -89.7, "LC-ωPBE-D3(BJ)": -85.8, "ωB97M-V in C-PCM": -98.7}, "energy_without_thermal_terms_by_ωB97M-V_kJ_per_mol": -147.8, "centre": "Si2", "centre's_charge": 1.29, "centre's_neighbours": [{"atoms": "Si2–Si6", "group": "SiH₃(Si), which leaves", "length_ang": 4.258, "bond_order": 0, "charge": 0.4}, {"atoms": "Si2–O1", "group": "OH", "length_ang": 1.632, "bond_order": 0.8, "charge": -0.9, "hydrogen_bonds_accepted": 1}, {"atoms": "Si2–Si3", "group": "SiH₂(Si)", "length_ang": 2.345, "bond_order": 0.95, "charge": 0.15}, {"atoms": "Si2–F7", "group": "F", "length_ang": 1.637, "bond_order": 0.6, "charge": -0.59, "hydrogen_bonds_accepted": 0}, {"atoms": "Si2–H12", "group": "H", "length_ang": 1.482, "bond_order": 0.88, "charge": -0.19}]}], "barrier": {"at_25_C_kJ_per_mol": {"ωB97M-V": 66.1, "PBE0-D3(BJ)": 73.2, "r²SCAN-D4": 69.9, "LC-ωPBE-D3(BJ)": 87.3, "ωB97M-V in C-PCM": 78.4}, "range_over_the_methods_kJ_per_mol": 21.2, "that_range_as_percent_of_ωB97M-V's_barrier": 32, "by_ωB97M-V_it_runs": "from the separate reactants to saddle 2", "its_parts_by_ωB97M-V_kJ_per_mol": {"energy_in_a_vacuum": 58.3, "the_continuum": -46.5, "zero_point_energy": 5.2, "thermal_enthalpy": 1.1, "minus_T_times_entropy": 48.0}, "the_same_rise_by_the_structures'_B3LYP-D4_kJ_per_mol": 85.0}, "rates": [{"celsius": 25, "barrier_by_ωB97M-V_kJ_per_mol": 66.1, "log10_of_the_rate_per_second_with_1_mol_per_L_of_etchant": {"ωB97M-V": 1.2, "PBE0-D3(BJ)": 0.0, "r²SCAN-D4": 0.6, "LC-ωPBE-D3(BJ)": -2.5, "ωB97M-V in C-PCM": -0.9}, "log10_of_the_dilute_rate_constant_from_the_separate_reactants_by_ωB97M-V_L_per_mol_s": 1.2}, {"celsius": 80, "barrier_by_ωB97M-V_kJ_per_mol": 75.9, "log10_of_the_rate_per_second_with_1_mol_per_L_of_etchant": {"ωB97M-V": 1.6, "PBE0-D3(BJ)": 0.6, "r²SCAN-D4": 1.1, "LC-ωPBE-D3(BJ)": -1.5, "ωB97M-V in C-PCM": -0.2}}], "other_minima": [{"point": "intermediate 3", "what": "an adduct", "molecules": "Si₅H₁₁OF + 3 H₂O", "free_energy_at_25_C_kJ_per_mol": {"ωB97M-V": 39.3, "PBE0-D3(BJ)": 44.4, "r²SCAN-D4": 38.8, "LC-ωPBE-D3(BJ)": 44.8, "ωB97M-V in C-PCM": 42.3}, "energy_without_thermal_terms_by_ωB97M-V_kJ_per_mol": -14.9, "centre": "Si2", "centre's_charge": 0.83, "centre's_neighbours": [{"atoms": "Si2–Si6", "group": "SiH₂(Si), which leaves", "length_ang": 2.351, "bond_order": 0.94, "charge": 0.16}, {"atoms": "Si2–O1", "group": "OH₂", "length_ang": 1.788, "bond_order": 0.54, "charge": -0.7, "hydrogen_bonds_accepted": 0, "angle_from_the_leaving_atom": 124}, {"atoms": "Si2–Si3", "group": "SiH₂(Si)", "length_ang": 2.349, "bond_order": 0.94, "charge": 0.17, "angle_from_the_leaving_atom": 111}, {"atoms": "Si2–F7", "group": "F", "length_ang": 1.77, "bond_order": 0.39, "charge": -0.64, "hydrogen_bonds_accepted": 1, "angle_from_the_leaving_atom": 96}, {"atoms": "Si2–H12", "group": "H", "length_ang": 1.547, "bond_order": 0.76, "charge": -0.27, "angle_from_the_leaving_atom": 90}], "imaginary_modes_counted_as_real_per_cm": ["93i"]}], "ways_into_side_wells": [{"from": "the reactants' complex", "to": "intermediate 3", "point": "saddle 4", "what": "Between the two ends of its descents, Si2–F7 forms.", "unstable_mode_per_cm": "62i", "that_mode_mostly_changes": ["Si2–F7"], "free_energy_at_25_C_kJ_per_mol": {"ωB97M-V": 67.8, "PBE0-D3(BJ)": 76.0, "r²SCAN-D4": 67.4, "LC-ωPBE-D3(BJ)": 70.1, "ωB97M-V in C-PCM": 72.5}, "energy_without_thermal_terms_by_ωB97M-V_kJ_per_mol": 10.7, "centre": "Si2", "centre's_charge": 0.69, "centre's_neighbours": [{"atoms": "Si2–Si6", "group": "SiH₂(Si), which leaves", "length_ang": 2.337, "bond_order": 0.97, "charge": 0.21}, {"atoms": "Si2–O1", "group": "OH₂", "length_ang": 1.746, "bond_order": 0.61, "charge": -0.71, "hydrogen_bonds_accepted": 0, "angle_from_the_leaving_atom": 114}, {"atoms": "Si2–Si3", "group": "SiH₂(Si)", "length_ang": 2.336, "bond_order": 0.97, "charge": 0.23, "angle_from_the_leaving_atom": 111}, {"atoms": "Si2–F7", "group": "F", "length_ang": 2.369, "bond_order": 0.12, "charge": -0.71, "hydrogen_bonds_accepted": 1, "angle_from_the_leaving_atom": 74}, {"atoms": "Si2–H12", "group": "H", "length_ang": 1.501, "bond_order": 0.88, "charge": -0.18, "angle_from_the_leaving_atom": 110}]}], "net_reaction": {"about": "That bond's reaction with the neutral reagent, between separate molecules in the continuum with no explicit water, each at 1 mol/L but for water, which is pure. Against eight measured equilibria, ωB97M-V's net reactions are 28 kJ/mol (109%) too favourable for the four in which HF replaces a borate's OH, and 6 (47%) off on average for the rest. Against the NBS tables (Wagman et al., J. Phys. Chem. Ref. Data 11, Suppl. 2, 1982), ωB97M-V in SMD hydrates a lone HF 14 kJ/mol (43%) too weakly, and a water 4 kJ/mol (16%) too strongly, which by itself makes the side with HF too high.", "smiles": "F + O[SiH]1[SiH2][SiH2][SiH2][SiH2]1 >> O[SiH](F)[SiH2][SiH2][SiH2][SiH3]", "free_energy_at_25_C_kJ_per_mol": {"ωB97M-V": -123.9, "PBE0-D3(BJ)": -101.9, "r²SCAN-D4": -118.2, "LC-ωPBE-D3(BJ)": -111.5, "CCSD(T)": -115.8, "ωB97M-V in C-PCM": -122.7}, "energy_without_thermal_terms_by_ωB97M-V_kJ_per_mol": -157.0}, "other_saddles_or_held_points": {"about": "These are the structures' own B3LYP-D4 energies, with no thermal terms, above the reactants' complex. None is on the paths above.", "list": [{"between": ["intermediate 1", "a side reaction's product"], "is_a_saddle": true, "energy_kJ_per_mol": 44.1, "changing_bonds_ang": ["O–Si 1.82", "O–H 1.56", "O–H 1.17", "O–H 1.26", "O–H 1.03"]}, {"between": ["the products' complex", "intermediate 3"], "is_a_saddle": true, "energy_kJ_per_mol": 76.7, "changing_bonds_ang": ["O–H 1.52", "Si–Si 3.73", "Si–H 3.19", "O–H 1.03"]}, {"between": ["the products' complex", "intermediate 1"], "is_a_saddle": true, "energy_kJ_per_mol": 80.6, "changing_bonds_ang": ["Si–Si 3.45", "Si–H 2.51"]}, {"between": ["intermediate 3", "intermediate 2"], "is_a_saddle": false, "energy_kJ_per_mol": 82.5, "changing_bonds_ang": ["Si–Si 3.38"]}]}, "starts_in_the_search": 8630, "series": ["SiH(OH) in a ring of SiH₂, in which what changes is the ring's size", "SiH(OH)–SiH₂ in the ring SiH(OH)(SiH₂)₄ with each etchant"], "structures_ang": {"the separate cluster": ["O -2.512 -1.367 1.590", "Si -0.971 -0.918 1.117", "Si -0.404 -1.498 -1.100", "Si 1.392 -0.067 -1.670", "Si 1.587 1.478 0.109", "Si -0.496 1.389 1.199", "H -3.261 -1.011 1.086", "H -0.074 -1.629 2.065", "H -0.056 -2.937 -1.262", "H -1.563 -1.199 -1.987", "H 1.082 0.646 -2.940", "H 2.658 -0.825 -1.863", "H 1.958 2.842 -0.355", "H 2.640 1.004 1.049", "H -0.473 1.961 2.572", "H -1.506 2.131 0.392"], "the reactants' complex": ["O 0.972 -1.631 0.536", "Si -0.568 -2.157 0.158", "Si -2.176 -0.769 1.177", "Si -1.964 1.244 -0.028", "Si -1.263 0.614 -2.201", "Si -0.933 -1.722 -2.125", "F 1.820 2.141 2.239", "O 2.563 -0.084 -1.050", "O 2.056 2.350 -0.139", "O 1.354 -0.463 2.890", "H 2.317 -0.223 -1.977", "H -0.719 -3.595 0.517", "H -3.528 -1.345 0.931", "H -1.995 -0.595 2.645", "H -3.235 2.019 -0.065", "H -0.921 2.101 0.599", "H -2.280 0.985 -3.223", "H 0.007 1.309 -2.544", "H -2.188 -2.407 -2.543", "H 0.174 -2.178 -3.010", "H 1.487 0.493 2.705", "H 1.117 -1.224 1.439", "H 1.985 -0.694 -0.528", "H 2.221 1.441 -0.532", "H 1.907 2.234 1.211", "H 1.225 2.662 -0.531", "H 0.563 -0.506 3.449"], "saddle 1": ["O -1.913 0.230 -0.861", "Si -0.937 1.585 -0.499", "Si 1.327 1.390 0.165", "Si 1.496 -0.220 1.876", "Si -0.613 -0.160 2.946", "Si -1.705 1.597 1.825", "F -0.388 1.493 -2.343", "O -1.087 -2.314 -0.342", "O 0.913 -0.435 -3.302", "O 1.151 -2.195 -1.662", "H -1.943 0.042 -1.813", "H -1.440 2.945 -0.845", "H 1.663 2.696 0.814", "H 2.338 1.172 -0.910", "H 2.610 0.102 2.813", "H 1.781 -1.570 1.310", "H -0.470 -0.029 4.425", "H -1.298 -1.463 2.692", "H -1.266 2.843 2.537", "H -3.182 1.510 2.065", "H -1.434 -1.389 -0.382", "H -1.029 -2.537 0.600", "H 1.791 -0.110 -3.565", "H 0.405 0.357 -2.918", "H 1.045 -1.275 -2.481", "H 0.306 -2.256 -1.100", "H 1.878 -2.005 -1.046"], "intermediate 1": ["O 0.078 -2.122 -0.636", "Si 0.441 -0.841 0.480", "Si -0.605 1.257 0.355", "Si -0.833 1.747 2.648", "Si 1.165 0.938 3.603", "Si 1.831 -0.969 2.373", "F 1.791 -0.431 -0.638", "O -0.422 -1.449 -3.047", "O 1.473 0.268 -3.181", "O -2.720 -0.272 -2.870", "H -0.650 -2.677 -0.316", "H -0.738 -1.291 1.410", "H 0.107 2.375 -0.335", "H -1.960 1.170 -0.274", "H -2.008 1.030 3.218", "H -1.022 3.197 2.944", "H 2.200 1.995 3.399", "H 1.057 0.716 5.074", "H 1.542 -2.192 3.177", "H 3.313 -0.918 2.191", "H 0.294 -0.731 -3.220", "H -0.227 -1.777 -2.086", "H -1.324 -0.975 -3.013", "H 1.176 1.188 -3.263", "H 1.687 0.144 -2.224", "H -2.953 0.268 -3.642", "H -2.691 0.352 -2.124"], "saddle 2": ["O -0.957 -1.494 0.622", "Si -1.379 0.127 0.639", "Si 0.305 1.603 -0.070", "Si -0.363 2.780 -1.997", "Si -1.720 1.305 -3.229", "Si -0.931 -0.845 -2.659", "F -1.554 0.343 2.267", "O 1.037 -2.214 2.146", "O 3.190 -1.460 0.970", "O 0.530 -0.574 4.051", "H -0.836 -1.735 -0.336", "H -2.740 0.350 0.106", "H 0.650 2.510 1.064", "H 1.513 0.778 -0.355", "H 0.874 3.168 -2.737", "H -1.026 4.048 -1.573", "H -1.769 1.786 -4.648", "H -3.105 1.534 -2.705", "H 0.389 -0.773 -3.410", "H -1.717 -1.690 -3.648", "H -0.265 -0.132 3.700", "H 0.270 -2.008 1.516", "H 1.901 -1.924 1.674", "H 2.983 -0.736 0.354", "H 3.580 -2.157 0.417", "H 0.890 -1.601 2.958", "H 0.247 -0.988 4.883"], "intermediate 2": ["O -1.343 0.245 0.939", "Si -0.660 1.743 0.894", "Si 1.659 1.680 0.533", "Si 2.697 0.174 2.009", "Si 1.546 -1.878 1.959", "Si 0.674 -2.211 -0.213", "F -1.343 2.548 -0.369", "O -0.596 1.469 -2.950", "O -1.497 -0.833 -2.230", "O -3.515 -0.230 -0.762", "H -0.855 -0.495 0.480", "H -1.142 2.470 2.087", "H 1.861 1.241 -0.875", "H 2.174 3.072 0.663", "H 2.744 0.804 3.360", "H 4.107 0.011 1.551", "H 2.480 -2.909 2.514", "H 0.457 -1.752 2.976", "H 0.420 -3.704 -0.174", "H 1.982 -2.184 -0.976", "H -0.859 2.066 -2.226", "H 0.375 1.476 -2.935", "H -1.114 0.072 -2.533", "H -4.089 -0.977 -0.527", "H -0.828 -1.223 -1.541", "H -2.980 -0.043 0.040", "H -2.355 -0.632 -1.698"], "saddle 3": ["O -1.339 0.298 0.970", "Si -0.663 1.801 0.905", "Si 1.650 1.722 0.510", "Si 2.665 0.176 1.959", "Si 1.470 -1.849 1.889", "Si 0.687 -2.239 -0.306", "F -1.371 2.596 -0.348", "O -0.536 1.472 -2.927", "O -1.410 -0.897 -2.154", "O -3.535 -0.273 -0.715", "H -0.889 -0.432 0.485", "H -1.128 2.522 2.108", "H 1.827 1.285 -0.902", "H 2.192 3.102 0.647", "H 2.726 0.775 3.322", "H 4.067 -0.022 1.493", "H 2.363 -2.908 2.451", "H 0.347 -1.708 2.864", "H 0.394 -3.719 -0.262", "H 1.998 -2.209 -1.052", "H -0.861 2.083 -2.242", "H 0.431 1.509 -2.845", "H -1.054 -0.001 -2.458", "H -4.097 -1.019 -0.451", "H -0.655 -1.318 -1.373", "H -3.016 -0.042 0.083", "H -2.264 -0.705 -1.650"], "the products' complex": ["O 1.563 -0.092 -0.589", "Si 1.845 -1.572 0.038", "Si 0.136 -3.031 -0.633", "Si -1.975 -2.010 -0.502", "Si -2.381 -1.026 1.592", "Si -1.055 0.877 1.967", "F 3.259 -2.134 -0.565", "O 0.507 3.544 -1.007", "O -0.105 1.217 -2.346", "O 2.439 2.181 0.355", "H -1.122 1.793 0.802", "H 2.077 -1.492 1.500", "H 0.407 -3.471 -2.030", "H 0.174 -4.227 0.250", "H -3.018 -3.035 -0.784", "H -2.071 -0.963 -1.555", "H -3.815 -0.629 1.661", "H -2.133 -2.026 2.667", "H 0.358 0.492 2.202", "H -1.548 1.603 3.169", "H 1.973 0.744 -0.198", "H 0.191 2.754 -1.513", "H -0.212 3.745 -0.389", "H 0.425 0.626 -1.763", "H -1.020 0.912 -2.246", "H 3.311 2.444 0.022", "H 1.789 2.773 -0.107"], "intermediate 3": ["O 0.309 -1.140 -1.386", "Si -0.303 -0.008 -0.144", "Si -2.507 0.795 -0.008", "Si -2.074 3.013 0.668", "Si -0.323 2.792 2.229", "Si 1.069 1.049 1.446", "F -0.577 -1.473 0.810", "O 1.016 -3.574 -1.038", "O 1.371 -0.278 -3.588", "O 1.130 -3.389 1.674", "H 0.707 -0.780 -2.246", "H -0.002 1.112 -1.168", "H -3.435 0.150 0.967", "H -3.192 0.791 -1.334", "H -3.257 3.700 1.260", "H -1.625 3.830 -0.494", "H 0.390 4.072 2.505", "H -0.936 2.342 3.512", "H 1.523 0.228 2.606", "H 2.290 1.630 0.816", "H 0.538 -2.618 1.540", "H 1.865 -3.740 -1.477", "H 0.577 -2.123 -1.233", "H 0.778 -0.401 -4.347", "H 1.526 0.681 -3.548", "H 1.947 -3.018 2.041", "H 1.197 -3.641 -0.066"], "saddle 4": ["O 0.268 -0.966 -1.584", "Si 0.083 0.686 -1.050", "Si -2.115 1.399 -0.715", "Si -2.220 2.049 1.541", "Si -0.058 1.896 2.466", "Si 1.435 1.252 0.770", "F -0.805 -0.496 0.800", "O 1.058 -2.924 -0.265", "O 1.054 -1.447 -3.972", "O 0.230 -2.327 2.191", "H 0.584 -1.129 -2.545", "H 0.624 1.313 -2.303", "H -3.067 0.290 -0.998", "H -2.486 2.525 -1.625", "H -3.140 1.144 2.285", "H -2.767 3.430 1.692", "H 0.349 3.187 3.096", "H -0.053 0.873 3.548", "H 2.234 0.067 1.188", "H 2.406 2.338 0.440", "H -0.204 -1.545 1.722", "H 2.025 -2.965 -0.331", "H 0.580 -1.778 -0.971", "H 0.382 -1.211 -4.632", "H 1.838 -0.927 -4.215", "H 0.913 -1.941 2.759", "H 0.854 -2.793 0.706"]}, "run_times": ["search by a learned potential (OrbMol-v2) plus a model of solvation (27 atoms): 865 s on 32 vCPUs (AMD EPYC).", "convergence of saddles, with the descents to their ends, by B3LYP-D4 in C-PCM water, in PySCF, 6 runs (27 atoms): 666 to 1,461 s each on 8 vCPUs (AMD EPYC).", "relaxation of the lowest candidates by B3LYP-D4 in C-PCM water, in PySCF, 10 runs (16 to 27 atoms): 56 to 491 s each on 8 vCPUs (AMD EPYC, Intel Xeon).", "vibrations by B3LYP-D4 in C-PCM water, in PySCF, 9 runs (27 atoms): 481 to 768 s each on 32 vCPUs (AMD EPYC).", "def2-TZVPD single points in PySCF, in four functionals in SMD water, and in ωB97M-V also in C-PCM and a vacuum, 18 runs (2 to 27 atoms): 11 to 1,180 s each on 4 vCPUs (AMD EPYC, Intel Xeon).", "search by a learned potential (OrbMol-v2) plus a model of solvation, 5 runs (11 to 27 atoms): 125 to 1,013 s each on 16 vCPUs (AMD EPYC, Intel Xeon).", "relaxed scan of a bond by B3LYP-D4 in C-PCM water, in PySCF (27 atoms): 641 s on 8 vCPUs (AMD EPYC).", "vibrations by B3LYP-D4 in C-PCM water, in PySCF, 2 runs (16 to 18 atoms): 179 to 338 s each on 16 vCPUs (AMD EPYC, Intel Xeon).", "relaxation of the lowest candidates by B3LYP-D4 in C-PCM water, in PySCF, 6 runs (2 to 11 atoms): 12 to 117 s each on 4 vCPUs (AMD EPYC, Intel Xeon).", "vibrations by B3LYP-D4 in C-PCM water, in PySCF, 3 runs (2 to 11 atoms): 7 to 113 s each on 4 vCPUs (AMD EPYC, Intel Xeon).", "search by a learned potential (OrbMol-v2) plus a model of solvation (2 atoms): 11 s on 4 vCPUs (AMD EPYC)."]}